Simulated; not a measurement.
{"subject": "Diffusion of one Ir adatom on Ir(111) under 1.5% of biaxial tension", "series": ["Adatoms on Ir(111) under 1.5% of biaxial tension, in which the adatom changes", "Ir adatoms on Ir(111), under strain, in which the biaxial strain changes"], "substrate": "The cell has Ir₆₄ and one adatom, in 11.01 × 11.01 Å at 60°, and is 22.1 Å high. It was cut from the fcc crystal (a = 3.834 Å in r²SCAN+rVV10), with close-packed rows along x, and its lowest 32 atoms are held. The clean slab was relaxed in each semilocal method, also from one random shake, which found nothing lower by over 0.02 eV. No other reconstruction was tried, whatever the real face does.", "method": {"r²SCAN+rVV10": "Plane-wave PAW in the DFT code, with a cutoff of 570 eV (the middle of a smooth one), 3 × 3 k-points centred on Γ, Gaussian smearing of 0.15 eV extrapolated to zero, and a dipole correction. Spin is collinear, with a free moment. Each site and saddle is converged to 0.03 eV/Å on DFT's own forces, and each saddle's DFT curvature along its path is negative or nearly zero, unless a doubt says otherwise. Forces had an SCF tolerance of 1e-6 eV an atom, which is looser than the default. Each energy had the default, and the program's search for lower electronic states.", "PBEsol": "Converged in the same way at its own lattice constant (-0.1%), with a cutoff of 420 eV. Its points began at r²SCAN+rVV10's, and it had no search of its own for other sites or paths.", "RPBE": "Converged in the same way at its own lattice constant (+1.4%), with a cutoff of 420 eV. Its points began at r²SCAN+rVV10's, and it had no search of its own for other sites or paths.", "search": "The learned potential PET-MAD-S v1.6.0 and then PET-OMat-S v1.0.0, corrected to this case's 11 r²SCAN+rVV10 points, proposed the structures. From 6 unlike places it found 2 sites and traced 2 paths between sites, and 4 exchanges with one surface atom, of which DFT followed the lowest if it came within about 0.6 eV of the hops. Every energy here is DFT's, but which sites a saddle joins, and the stability of each point in other directions, rest on that corrected potential.", "left_out": "The energies have no zero-point or thermal part, and no spin–orbit coupling. The cell is neutral, and the surface has no defects but those named."}, "known_errors": ["No measurement on a strained, capped, alloyed or partly covered metal was compared. Against 87 measured barriers on flat faces, mostly of metals, r²SCAN+rVV10's median error is 26% (0.08 eV), more often too high than too low, which misses our mark of 20%. Between cases that share an adatom or a substrate and differ by over 0.1 eV, it has the right order in 169 of 186 pairs, with a mean error of 47% of the mean difference. The measurements have errors too, and those of different laboratories sometimes differ severalfold. On the 67 that all three have, the median errors are 25% in r²SCAN+rVV10, 26% in PBEsol and 19% in RPBE.", "Against 26 measured adsorption energies of metal atoms, nearly all on metals, r²SCAN+rVV10's median error is 26% (0.53 eV; always guessing the measured median gives 15%), and it binds too strongly in 21. That misses our mark of 10%.", "A harder search from other starts, begun on another potential, was made for 24 random cases of this sort. It changed none of 31 barriers by over 0.03 eV, and 2 more had a value in only one of the searches. Rearranged structures are only met by chance, and it met one over 0.1 eV below the usual search's lowest in 1 of those cases. In one its lowest site was 1.6 eV (20%) higher.", "In 15 random cases on flat metals, two more layers with a finer k-mesh and more vacuum changed barriers by a mean of 0.01 eV (2% of their mean size) and at most 0.03 eV, and adsorption energies by a mean of 0.04 eV (1% or less of their mean size) and at most 0.14 eV. In 1 case the larger cell gave no barrier. In one more the two cells' lowest sites were unlike structures, 2.8 eV apart.", "In 11 random cases on flat metals, a wider cell changed barriers by a mean of 0.01 eV (3% of their mean size) and at most 0.07 eV, and adsorption energies by a mean of 0.04 eV (1% of their mean size) and at most 0.11 eV. In one more the two cells' lowest sites were unlike structures, 1.1 eV apart."], "meanings": "An adsorption energy is from the clean slab and the free atom, and is negative where the atom binds. A barrier for hopping is the highest saddle on the lowest route that was found from the adatom's lowest site to a copy of it, less that site's energy. A structure counts as rearranged, and not as a site, if an atom of the slab has left its place, or if the adatom lies over 2 Å below where it would touch the slab from above (by covalent radii).", "doubts": ["Some of these results are doubtful; see the notes after them."], "energies_eV": {"barrier for hopping, in the easiest direction": {"r²SCAN+rVV10": 0.474, "PBEsol": 0.555, "RPBE": 0.503}, "adsorption energy": {"r²SCAN+rVV10": -5.673, "PBEsol": -6.399, "RPBE": -4.973}}, "agreement_between_methods": ["The barrier for hopping spans 0.081 eV among these 3 methods, or 16% of their mean size.", "The adsorption energy spans 1.426 eV among these 3 methods, or 25% of their mean size.", "They agree on the sign of each energy that more than one of them gives."], "rates_per_second": {"about": "At 25, 100, 250 and 400 °C, for crossing one copy of that saddle from the site that its barrier counts from, by transition-state theory with no tunnelling or recrossing. Every method takes r²SCAN+rVV10's prefactors, which treat the adatom alone, on a held slab, as a quantum harmonic oscillator. The prefactors haven't been checked against measurements, and an error of 0.1 eV in a barrier changes a rate 49-fold at 25 °C and 5.6-fold at 400 °C.", "hopping, in the easiest direction": {"prefactor": "3.0e12, 3.0e12, 3.0e12, 2.9e12 (from vibrations of 3.2, 3.2 and 4.6 THz at the site, and 3.3 and 4.8 THz across the saddle)", "r²SCAN+rVV10": "2.9e4, 1.2e6, 8.0e7, 8.3e8", "PBEsol": "1.2e3, 9.4e4, 1.3e7, 2.1e8", "RPBE": "9.3e3, 4.8e5, 4.2e7, 5.1e8", "fastest_over_slowest": "23, 12, 6, 4"}}, "routes_in_r²SCAN+rVV10": {"barrier for hopping, in the easiest direction": "Routes of this height span the whole plane. On the corrected potential one of them has 2 moves, of 1.6 and 1.6 Å, and advances by (2.8, 0.0) Å."}, "sites_and_saddles_in_r²SCAN+rVV10": {"lowest site": {"place": "an hcp hollow (above an atom of the second layer)", "nearest_neighbours_A": "2 Ir at 2.41, 1 Ir at 2.42", "height_over_the_clean_slab's_outermost_atom_A": 1.67, "most_displaced_atom_of_the_slab": "Ir, by 0.23 Å", "adatom's_Bader_charge_e": -0.07, "adatom's_Hirshfeld_moment_muB": 0.66, "cell's_moment_muB": 1.04, "change_in_the_work_function_eV": -0.38, "atoms_around_the_adatom_A": "Ir 0.00 0.00 0.00; Ir -1.56 0.90 -1.60; Ir 1.56 0.90 -1.60; Ir 0.00 -1.80 -1.60; Ir 0.00 3.20 -1.67; Ir -2.77 -1.60 -1.67; Ir 2.77 -1.60 -1.67; Ir 0.00 0.00 -3.77"}, "saddle of the hop": {"energy_over_the_lowest_site_eV": 0.474, "place": "a bridge", "nearest_neighbours_A": "2 Ir at 2.39", "height_over_the_clean_slab's_outermost_atom_A": 1.86, "most_displaced_atom_of_the_slab": "Ir, by 0.19 Å", "adatom's_Bader_charge_e": -0.05, "adatom's_Hirshfeld_moment_muB": 1.32, "cell's_moment_muB": 2.32, "change_in_the_work_function_eV": -0.46, "adatom's_rough_share_of_the_motion_along_the_path": 0.92, "atoms_around_the_adatom_A": "Ir 0.00 0.00 0.00; Ir -0.81 -1.33 -1.82; Ir 0.75 1.37 -1.81; Ir 1.99 -1.15 -1.79; Ir -2.12 1.22 -1.80; Ir -0.74 0.43 -3.99; Ir 0.64 -3.59 -1.85; Ir 3.43 1.24 -1.85; Ir -3.52 -1.17 -1.86; Ir -0.75 3.64 -1.86"}, "other site 1": {"energy_over_the_lowest_site_eV": 0.154, "place": "an fcc hollow (above no atom of the second layer)", "nearest_neighbours_A": "3 Ir at 2.41", "height_over_the_clean_slab's_outermost_atom_A": 1.72, "most_displaced_atom_of_the_slab": "Ir, by 0.22 Å", "adatom's_Bader_charge_e": -0.08, "adatom's_Hirshfeld_moment_muB": 1.01, "cell's_moment_muB": 2.21, "change_in_the_work_function_eV": -0.39, "atoms_around_the_adatom_A": "Ir 0.00 0.00 0.00; Ir -1.55 -0.90 -1.62; Ir 1.55 -0.90 -1.62; Ir 0.00 1.79 -1.62; Ir 2.79 1.61 -1.71; Ir -2.79 1.61 -1.71; Ir 0.00 -3.22 -1.71; Ir 1.36 0.79 -3.84; Ir -1.36 0.79 -3.84; Ir 0.00 -1.57 -3.84"}}, "clean_surface": {"work_function_eV": {"r²SCAN+rVV10": 5.58, "PBEsol": 5.57, "RPBE": 5.31}, "top_layer's_d_band_centre_from_the_Fermi_level_eV": {"r²SCAN+rVV10": {"Ir": -2.21}}}, "free_atom": {"moment_muB": {"r²SCAN+rVV10": 3.0, "PBEsol": 3.0, "RPBE": 3.0}}, "notes_on_the_results": {"doubts": ["For the clean slab, the program warned in r²SCAN+rVV10 that it couldn't rule out a lower magnetic state."]}, "run_times": ["r²SCAN+rVV10 relaxation of a bulk metal in the DFT code (1 atoms): 12 s on 8 vCPUs (AMD EPYC).", "r²SCAN+rVV10 relaxation of a clean slab (64 atoms): 1,209 s on 16 vCPUs (AMD EPYC).", "search for sites and paths on the learned potential PET-MAD-S v1.6.0 (65 atoms): 485 s on 8 vCPUs (AMD EPYC).", "r²SCAN+rVV10 single points that steer the search in the DFT code, 2 runs (65 atoms): 221 to 315 s each on 16 vCPUs (AMD EPYC).", "search for sites and paths on the learned potential PET-OMat-S v1.0.0, corrected to the DFT points so far, 2 runs (65 atoms): 115 to 232 s each on 8 vCPUs (AMD EPYC).", "r²SCAN+rVV10 points that settle a minimum, and its search for lower states, in the DFT code, 2 runs (65 atoms): 864 to 981 s each on 16 vCPUs (AMD EPYC).", "r²SCAN+rVV10 points that settle a saddle, and its search for lower states, in the DFT code (65 atoms): 930 s on 16 vCPUs (AMD EPYC).", "r²SCAN+rVV10 single point of a clean slab, with the search for lower states, in the DFT code (64 atoms): 2,660 s on 16 vCPUs (AMD EPYC).", "r²SCAN+rVV10 states of a free atom in the DFT code (1 atoms): 242 s on 8 vCPUs (AMD EPYC).", "r²SCAN+rVV10 single points for the adatom's vibrations in the DFT code, 2 runs (65 atoms): 673 to 958 s each on 16 vCPUs (AMD EPYC).", "PBEsol relaxation of a bulk metal in the DFT code (1 atoms): 8 s on 8 vCPUs (AMD EPYC).", "PBEsol relaxation of a clean slab, 2 runs (64 atoms): 33 to 259 s each on 16 vCPUs (AMD EPYC, Intel Xeon).", "PBEsol single point of a clean slab, with the search for lower states, in the DFT code (64 atoms): 308 s on 16 vCPUs (AMD EPYC).", "PBEsol states of a free atom in the DFT code (1 atoms): 30 s on 8 vCPUs (AMD EPYC).", "PBEsol points that settle a minimum, and its search for lower states, in the DFT code, 2 runs (65 atoms): 323 to 385 s each on 16 vCPUs (AMD EPYC).", "PBEsol points that settle a saddle, and its search for lower states, in the DFT code (65 atoms): 406 s on 16 vCPUs (AMD EPYC).", "RPBE relaxation of a bulk metal in the DFT code (1 atoms): 9 s on 8 vCPUs (AMD EPYC).", "RPBE relaxation of a clean slab, 2 runs (64 atoms): 30 to 419 s each on 16 vCPUs (AMD EPYC).", "RPBE single point of a clean slab, with the search for lower states, in the DFT code (64 atoms): 255 s on 16 vCPUs (AMD EPYC).", "RPBE states of a free atom in the DFT code (1 atoms): 49 s on 8 vCPUs (AMD EPYC).", "RPBE points that settle a minimum, and its search for lower states, in the DFT code, 2 runs (65 atoms): 362 to 550 s each on 16 vCPUs (AMD EPYC).", "RPBE points that settle a saddle, and its search for lower states, in the DFT code (65 atoms): 442 s on 16 vCPUs (AMD EPYC)."]}